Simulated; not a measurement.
{"title": "H₂O replacing H on (*Ge)(*GeH)₂GeH, with NH₃ as the proton's relay, on Ge(110), with one H on each top Ge atom", "sort": "exchange of an end group", "process": "chemical etching, by neutral molecules or atoms in a vacuum, with no ions, light or solvent", "equation": "(*Ge)(*GeH)₂GeH + H₂O(g) + NH₃(g) → (*Ge)(*GeH)₂Ge(OH) + H₂(g) + NH₃(g)", "notation": "A star marks an atom that is bound to the rest of the solid, a dot a dangling bond, and (g) one molecule or atom in the gas.", "surface": "Ge(110), with one H on each top Ge atom.", "molecules": ["H₂O, water", "NH₃, ammonia"], "series": [{"series": "A molecule breaks one of a surface atom's bonds (the proton's relay: NH₃; the surface: Ge(110), with one H on each top Ge atom; the site: 1; the bond: to H; the atom's end groups: H; the atom's bonds to the solid: 3)", "what_changes": "the etchant", "here": "H₂O"}, {"series": "A molecule breaks one of a surface atom's bonds (the etchant: H₂O; the surface: Ge(110), with one H on each top Ge atom; the site: 1; the bond: to H; the atom's end groups: H; the atom's bonds to the solid: 3)", "what_changes": "the proton's relay", "here": "NH₃"}, {"series": "A molecule breaks one of a surface atom's bonds (the etchant: H₂O; the proton's relay: NH₃; the atom's end groups: H; the atom's bonds to the solid: 3; the kind of bond: an end group's)", "what_changes": "the surface and its site", "here": "Ge(110), with one H on each top Ge atom; site 1; (*Ge)(*GeH)₂GeH; bond to H"}], "method": {"slab": "The slab was cut from the bulk crystal, with 5 atomic layers and an H-capped back. The lowest layer and its H are held. For this record DFT relaxed all but the 24 held atoms of the slab's 84 (Ge₆₀H₂₄), in a periodic cell of 12.00 by 11.31 Å at 90° (1.36 nm²) that is 27.5 Å high. The cell's sides and the held atoms' places were set beforehand, with our DFT code, another plane-wave PAW code.", "dft": "Plane-wave PAW DFT in VASP 6.6.1, with a cutoff of 500 eV, a 2×2 mesh of k-points shifted from Γ by 0.5 and 0.5 of a step, Gaussian smearing of 0.01 eV and a dipole correction. Each gas is one molecule in a box, at the same cutoff. The PAW datasets are VASP's Ge_GW, Ge_d, H_GW, N_GW_new and O_GW_new, whose projectors are applied in real space on slabs. Of an element's two, the one with the d shell as valence is for its atoms in the bonds that the search named, those that leave, those bound to N, O or F before the step, and a gas's. Structures were converged on r²SCAN+rVV10's own forces, to 0.045 eV/Å unless a doubt says otherwise, by our optimiser, in which a learned potential only chooses the next point. Each energy is then a single point from a fresh start, with its total moment held at a whole number. Where a closed shell on a slab had orbitals that polarise easily, or a narrow gap, a start with opposed moments was tried too, and a triplet if that won, if the gap was narrow or, in r²SCAN+rVV10, if one atom had filled and empty levels close together. A molecule with a small gap was tried at other total moments. Other methods began from r²SCAN+rVV10's moments, and on a slab kept an open shell's total. The lowest state is given, and that search can miss a lower one. The values in HSE06-D3(BJ), rev-vdW-DF2 and RPBE are such single points on r²SCAN+rVV10's structures, and not those methods' own minima or saddles. RPBE has no dispersion term, so can put a state that dispersion binds, as it does a large adsorbed molecule, far too high. Short launches in RPBE start each run, seed its spins, and print the charges of r²SCAN+rVV10's orbitals, which they then hold still. Their energies and forces, of which VASP can warn, aren't used. HSE06's exact exchange is on VASP's coarser grid (PRECFOCK = Fast), which by an estimate puts about 1% of such cases off by 0.02 to 0.05 eV, or over 10% of a small value.", "search": "Paths were searched with the potential PET-MAD (PET-MAD-S 1.6, learned from r²SCAN without spin), with D3(BJ) added. From 1 choice of reacting atoms it relaxed 179 poses with the bonds half made, tried to climb from 27 of them to saddles, and drove the bonds from 16 other starts, and found 41 paths, repeats included. 4 of the lowest paths were then tried in DFT. The record gives one that runs downhill from the gas if there is one, and otherwise the lowest, preferring those without side reactions. Each saddle has a negative curvature in DFT, and was followed down on both sides. A lower path, or another reaction altogether, may exist. Any barrier between the gas and the path's start wasn't searched for in DFT. Beside those counts, a second search from 40 new starts, with another learned potential, offered DFT one further path. The lowest product was also sought by a second search, from new starts.", "clusters": "A value “on a cluster” is the slab's in HSE06-D3(BJ), plus the named method's less HSE06-D3(BJ)'s on H15Ge4NO, which is cut from each structure around the reacting atoms, with H on its 7 cut bonds. A gas is its own cluster. Those runs are PySCF's, all-electron and scalar-relativistic (X2C), with density fitting and no counterpoise correction. The functionals are in x2c-TZVPPall with added diffuse functions, and the VV10 and rVV10 terms are evaluated on densities that were converged without them. CCSD(T) is on restricted Hartree–Fock orbitals in x2c-TZVPPall, with a frozen core, and without the empty natural orbitals that MP2 and HSE06 hardly fill. MP2 adds those orbitals and the step to x2c-QZVPPall with diffuse functions, without extrapolating. Whatever the cluster leaves out, such as most of a molecule's binding by dispersion, stays the hybrid's. As a test of the cut, the change from r²SCAN+rVV10 to HSE06-D3(BJ) in the barrier differs by 0.00 eV between cluster and slab, or 0% of that value. In six steps of deposition, ωB97M-V's values on a cluster lay a mean 0.07 eV (6%) from its values on the whole slab in our DFT code, mostly binding more, and 0.19 eV (25%) for one adsorption.", "zero_point_terms": "They are harmonic, from the vibrations of 14 atoms at and around the reacting bonds, with all the others held. DFT's are from central differences of 0.03 Å, which soften the turning of an X–H, so that a free H₂'s or HF's reads up to about 200i cm⁻¹. "}, "known_errors": ["Where 17 saddles from the same search were set against experiments, mostly for small molecules on silicon and metals, r²SCAN+rVV10's energy from the gas was off by 0.38 eV on average (70% of their mean size), and too low in 16. Against seven measured activation energies of eliminations from silanes, halodisilanes and germanes in the gas, r²SCAN+rVV10 with zero-point terms was off by 0.18 eV on average (8%), and missed our mark on the changes between like reactions (0.28 eV off, or about 100% of their mean size). On those molecules ωB97M-V (7%) and CCSD(T) (5%) met our marks. The highest step of one atom's removal didn't predict the measured activation energies of eight whole etches of Si and SiO₂, and missed our mark. Three of those, all by halogens or their atoms, had a stage for which no path to a stable product was found, and the other five were off by 0.8 eV on average (about 80%). These checks, and any counts of repeated searches, are from calculations in our DFT code, another code. The quickest 26 of 28 steps that were searched afresh in both codes had the same sort of outcome, though in one a search found only a part of the path. Their r²SCAN+rVV10 barriers and other energies differed by a mean 0.018 eV (under 2%), and by at most 0.05 eV but for two reaction energies (0.13 and 0.28 eV), whose searches probably found different products. The other 2 weren't compared.", "In a random 44 steps with a whole barrier, a harder search from another seed moved that by a mean 0.04 eV (3%), and lowered no highest saddle by over 0.05 eV, but in two it found only a barrier 0.3 or 0.5 eV (5 or 48%) higher. Of eight with a partial or stray path, it lowered one by 1.05 eV (75% of those barriers' mean). Of 11 with no barrier, it gave a saddle in one. ", "Energies are electronic ones, extrapolated to no smearing, with no zero-point, thermal or entropy terms and no spin–orbit coupling. They hold for this slab and coverage, and the slab's size wasn't varied for this case."], "reacting_bonds": {"mechanism_searched": "The reacting Ge atom gains OH, and the H atom from which it parts gains H. The proton goes by way of NH₃, which takes it and gives up one of its own.", "site_and_mechanism": "by a relay", "bonds_to_form": ["Ge49–O85", "N88–H86", "H73–H89"], "bonds_to_break": ["O85–H86", "N88–H89", "Ge49–H73"]}, "outcome": "One saddle was found on the path.", "values": [{"quantity": "barrier", "definition": "The energy of the saddle less that of the path's start.", "eV": {"r²SCAN+rVV10": 1.46, "CCSD(T) on a cluster": 1.9, "HSE06-D3(BJ)": 1.6, "rev-vdW-DF2": 1.4, "RPBE": 1.82, "ωB97M-V on a cluster": 1.83}, "agreement": "The slab's 3 methods with dispersion span 0.20 eV, or 14% of r²SCAN+rVV10's value.", "zero_point_term_to_add_eV": {"r²SCAN+rVV10": -0.06}}, {"quantity": "saddle's energy from the gas", "definition": "The energy of the saddle less that of the reactants apart. It's negative where the saddle lies below the gas's level.", "eV": {"r²SCAN+rVV10": 0.86, "CCSD(T) on a cluster": 1.38, "HSE06-D3(BJ)": 1.03, "rev-vdW-DF2": 0.83, "RPBE": 1.66, "ωB97M-V on a cluster": 1.27}, "agreement": "The slab's 3 methods with dispersion agree on the sign, and span 0.20 eV, or 23% of r²SCAN+rVV10's value. RPBE, without dispersion, has the same sign as r²SCAN+rVV10.", "zero_point_term_to_add_eV": {"r²SCAN+rVV10": 0.07}}, {"quantity": "reverse barrier", "definition": "The energy of the saddle less that of the path's end.", "eV": {"r²SCAN+rVV10": 1.21, "CCSD(T) on a cluster": 1.64, "HSE06-D3(BJ)": 1.26, "rev-vdW-DF2": 1.24, "RPBE": 1.56, "ωB97M-V on a cluster": 1.55}, "agreement": "The slab's 3 methods with dispersion span 0.05 eV, or 4% of r²SCAN+rVV10's value.", "zero_point_term_to_add_eV": {"r²SCAN+rVV10": 0.15}}, {"quantity": "adsorption energy", "definition": "The energy of the path's start less that of the reactants apart. It's negative where the gas binds, before it reacts. Only places near the reacting sites were searched.", "eV": {"r²SCAN+rVV10": -0.6, "CCSD(T) on a cluster": -0.52, "HSE06-D3(BJ)": -0.57, "rev-vdW-DF2": -0.58, "RPBE": -0.16, "ωB97M-V on a cluster": -0.56}, "agreement": "The slab's 3 methods with dispersion agree on the sign, and span 0.03 eV, or 5% of r²SCAN+rVV10's value. RPBE, without dispersion, has the same sign as r²SCAN+rVV10.", "zero_point_term_to_add_eV": {"r²SCAN+rVV10": 0.12}}, {"quantity": "reaction energy", "definition": "The energy of the products apart less that of the reactants apart. It's negative where the step releases energy. The surface after was relaxed from this path's end, and may not be in its lowest form.", "eV": {"r²SCAN+rVV10": -0.05, "CCSD(T) on a cluster": 0.05, "HSE06-D3(BJ)": 0.09, "rev-vdW-DF2": -0.1, "RPBE": 0.1, "ωB97M-V on a cluster": 0.04}, "agreement": "The slab's 3 methods with dispersion disagree on the sign, and span 0.19 eV. RPBE, without dispersion, has the opposite sign to r²SCAN+rVV10. CCSD(T) on a cluster has the opposite sign to r²SCAN+rVV10. ωB97M-V on a cluster has the opposite sign to r²SCAN+rVV10.", "zero_point_term_to_add_eV": {"r²SCAN+rVV10": -0.15}}, {"quantity": "reaction energy before anything leaves", "definition": "The energy of the path's end less that of the reactants apart.", "eV": {"r²SCAN+rVV10": -0.35, "CCSD(T) on a cluster": -0.25, "HSE06-D3(BJ)": -0.23, "rev-vdW-DF2": -0.42, "RPBE": 0.09, "ωB97M-V on a cluster": -0.28}, "agreement": "The slab's 3 methods with dispersion agree on the sign, and span 0.19 eV, or 54% of r²SCAN+rVV10's value. RPBE, without dispersion, has the opposite sign to r²SCAN+rVV10.", "zero_point_term_to_add_eV": {"r²SCAN+rVV10": -0.08}}, {"quantity": "desorption energy of what leaves", "definition": "The energy of the products apart less that of the path's end. It includes the surface's relaxation afterwards, and no barrier to it was searched for.", "eV": {"r²SCAN+rVV10": 0.3, "CCSD(T) on a cluster": 0.3, "HSE06-D3(BJ)": 0.32, "rev-vdW-DF2": 0.32, "RPBE": 0.01, "ωB97M-V on a cluster": 0.32}, "agreement": "The slab's 3 methods with dispersion agree on the sign, and span 0.02 eV, or 7% of r²SCAN+rVV10's value.", "zero_point_term_to_add_eV": {"r²SCAN+rVV10": -0.06}}], "rate_constants": {"about": "log₁₀ of rates in s⁻¹ over one saddle at one site, by harmonic transition-state theory. Each takes its method's energies, and r²SCAN+rVV10's quantum vibrations of the atoms that the zero-point terms cover, with those under 50 cm⁻¹ raised to that. The spread is that of the methods with dispersion. It isn't the whole error, since tunnelling, other paths, anharmonic motion and the other atoms' entropy are left out. None is given where a barrier is too low for the theory, or from a molecule that the method binds by under 3kT. They haven't been checked against measurements, and aren't rates of growth or etching.", "tables": [{"of": "From the path's start over the saddle. The molecule can desorb instead, so this doesn't rank gases by how readily they react.", "rates": [{"celsius": 25, "log10_per_second": {"r²SCAN+rVV10": -13.1, "CCSD(T) on a cluster": -20.5, "HSE06-D3(BJ)": -15.5, "rev-vdW-DF2": -12.2, "RPBE": null, "ωB97M-V on a cluster": -19.4}, "spread_in_decades": 8.3}, {"celsius": 250, "log10_per_second": {"r²SCAN+rVV10": -3.3, "CCSD(T) on a cluster": -7.5, "HSE06-D3(BJ)": -4.7, "rev-vdW-DF2": -2.8, "RPBE": null, "ωB97M-V on a cluster": -6.9}, "spread_in_decades": 4.7}, {"celsius": 600, "log10_per_second": {"r²SCAN+rVV10": 1.8, "CCSD(T) on a cluster": -0.7, "HSE06-D3(BJ)": 1.0, "rev-vdW-DF2": 2.2, "RPBE": null, "ωB97M-V on a cluster": -0.3}, "spread_in_decades": 2.9}]}, {"of": "Backwards from the path's end over the saddle. The molecule can desorb instead, so this doesn't rank gases by how readily they react.", "rates": [{"celsius": 25, "log10_per_second": {"r²SCAN+rVV10": -13.8, "CCSD(T) on a cluster": -21.1, "HSE06-D3(BJ)": -14.7, "rev-vdW-DF2": -14.4, "RPBE": null, "ωB97M-V on a cluster": -19.5}, "spread_in_decades": 7.3}, {"celsius": 250, "log10_per_second": {"r²SCAN+rVV10": -5.0, "CCSD(T) on a cluster": -9.1, "HSE06-D3(BJ)": -5.5, "rev-vdW-DF2": -5.3, "RPBE": null, "ωB97M-V on a cluster": -8.2}, "spread_in_decades": 4.1}, {"celsius": 600, "log10_per_second": {"r²SCAN+rVV10": -0.5, "CCSD(T) on a cluster": -3.0, "HSE06-D3(BJ)": -0.8, "rev-vdW-DF2": -0.7, "RPBE": null, "ωB97M-V on a cluster": -2.4}, "spread_in_decades": 2.5}]}]}, "notes": ["A separate search over sites and conformers found no product of this equation alone that lies more than 0.05 eV below this path's."], "states": {"about": "All of these are r²SCAN+rVV10's, unless a key names another method. An atom's number is its place in the cell, and a bonded neighbour is any atom within about 1.3 times the sum of the covalent radii, which at a saddle can be a mere contact. Energies count from the surface before the step, with any arriving gas far away. An imaginary wavenumber is from DFT's curvature along a direction that the optimiser's model gave, so its size is roughly a lower limit. Stiff vibrations are the harmonic ones above 1300 cm⁻¹, of the atoms around the reacting bonds alone. A slab's gap and edges are those of the whole thin slab at its k-points, surface states and underside included, so they aren't the material's own. Those points omit Γ, so they can overstate even the slab's gap, and serve only to compare states. Where a molecule has no bound empty level, its LUMO is a state of its box. The dipole is the whole cell's, and is positive where its positive end is on top. Bader's charges are left out where their basins were doubtful, and on a slab with covalent bonds between like atoms, where their signs can mislead. Hirshfeld's are on another scale, and are usually several times smaller. ", "in_order": [{"state": "the surface before the step", "is": "a minimum", "lengths_Å": {"Ge49–H73": 1.54}, "stiff_vibrations_per_cm": [2040, 2063, 2066], "bonded_neighbours_Å": {"Ge49": "H73 1.54, Ge57 2.43, Ge55 2.43, Ge45 2.44", "H73": "Ge49 1.54"}, "hirshfeld_charges_e": {"Ge49": 0.06, "H73": -0.06}, "gap_eV": {"r²SCAN+rVV10": 2.13, "HSE06-D3(BJ)": 2.47}, "band_edges_from_the_vacuum_eV": {"r²SCAN+rVV10": {"highest_filled": -4.97, "lowest_empty": -2.84}, "HSE06-D3(BJ)": {"highest_filled": -5.15, "lowest_empty": -2.68}}, "dipole_e_Å": -0.01}, {"state": "the first arriving gas", "is": "a molecule of H₂O", "lengths_Å": {"O85–H86": 0.96}, "stiff_vibrations_per_cm": [1629, 3778, 3882], "bonded_neighbours_Å": {"O85": "H86 0.96, H87 0.96", "H86": "O85 0.96"}, "hirshfeld_charges_e": {"O85": -0.31, "H86": 0.15}, "homo_lumo_gap_eV": {"r²SCAN+rVV10": 7.19, "HSE06-D3(BJ)": 7.95}}, {"state": "the second arriving gas", "is": "a molecule of NH₃", "lengths_Å": {"N88–H89": 1.01}, "stiff_vibrations_per_cm": [1663, 1665, 3449, 3570, 3574], "bonded_neighbours_Å": {"N88": "H90 1.01, H89 1.01, H91 1.01", "H89": "N88 1.01"}, "hirshfeld_charges_e": {"N88": -0.3, "H89": 0.1}, "homo_lumo_gap_eV": {"r²SCAN+rVV10": 6.21, "HSE06-D3(BJ)": 6.75}}, {"state": "the path's start", "is": "a minimum", "energy_eV": -0.6, "lengths_Å": {"Ge49–O85": 3.21, "N88–H86": 1.87, "H73–H89": 2.54, "O85–H86": 0.98, "N88–H89": 1.02, "Ge49–H73": 1.54}, "bonded_neighbours_Å": {"Ge49": "H73 1.54, Ge57 2.43, Ge55 2.43, Ge45 2.45", "H73": "Ge49 1.54", "O85": "H87 0.96, H86 0.98", "H86": "O85 0.98", "N88": "H91 1.01, H90 1.01, H89 1.02", "H89": "N88 1.02"}, "hirshfeld_charges_e": {"Ge49": 0.07, "H73": -0.06, "O85": -0.31, "H86": 0.09, "N88": -0.23, "H89": 0.1}, "gap_eV": {"r²SCAN+rVV10": 2.13, "HSE06-D3(BJ)": 2.47}, "dipole_e_Å": 0.22}, {"state": "the saddle", "is": "a saddle", "energy_eV": 0.86, "lengths_Å": {"Ge49–O85": 1.89, "N88–H86": 1.03, "H73–H89": 1.1, "O85–H86": 1.85, "N88–H89": 1.21, "Ge49–H73": 1.79}, "angles_deg": {"H86–O85–Ge49": 114, "H73–Ge49–O85": 79, "O85–H86–N88": 129, "H89–N88–H86": 97, "N88–H89–H73": 166, "Ge49–H73–H89": 120}, "imaginary_wavenumber_per_cm": 514, "bonded_neighbours_Å": {"Ge49": "H73 1.79, O85 1.89, Ge55 2.47, Ge45 2.48, Ge57 2.54", "H73": "Ge49 1.79", "O85": "H87 0.96, Ge49 1.89", "H86": "N88 1.03", "N88": "H90 1.01, H91 1.01, H86 1.03, H89 1.21", "H89": "N88 1.21"}, "hirshfeld_charges_e": {"Ge49": 0.16, "H73": -0.11, "O85": -0.3, "H86": 0.13, "N88": -0.1, "H89": 0.06}, "gap_eV": {"r²SCAN+rVV10": 2.01, "HSE06-D3(BJ)": 2.36}, "dipole_e_Å": 0.7}, {"state": "the path's end", "is": "a minimum", "energy_eV": -0.35, "lengths_Å": {"Ge49–O85": 1.82, "N88–H86": 1.02, "H73–H89": 0.74, "O85–H86": 2.06, "N88–H89": 4.36, "Ge49–H73": 6.95}, "bonded_neighbours_Å": {"Ge49": "O85 1.82, Ge55 2.44, Ge57 2.44, Ge45 2.45", "H73": "H89 0.74", "O85": "H87 0.97, Ge49 1.82", "H86": "N88 1.02", "N88": "H90 1.01, H91 1.01, H86 1.02", "H89": "H73 0.74"}, "hirshfeld_charges_e": {"Ge49": 0.17, "H73": 0.0, "O85": -0.29, "H86": 0.08, "N88": -0.28, "H89": -0.01}, "gap_eV": {"r²SCAN+rVV10": 2.12, "HSE06-D3(BJ)": 2.46}, "dipole_e_Å": 0.09}, {"state": "the surface after the step", "is": "a minimum", "lengths_Å": {"Ge49–O85": 1.81}, "stiff_vibrations_per_cm": [2062, 2074, 3727], "bonded_neighbours_Å": {"Ge49": "O85 1.81, Ge55 2.43, Ge57 2.44, Ge45 2.44", "O85": "H87 0.97, Ge49 1.81"}, "hirshfeld_charges_e": {"Ge49": 0.17, "O85": -0.31}, "gap_eV": {"r²SCAN+rVV10": 2.12, "HSE06-D3(BJ)": 2.47}, "band_edges_from_the_vacuum_eV": {"r²SCAN+rVV10": {"highest_filled": -5.13, "lowest_empty": -3.01}, "HSE06-D3(BJ)": {"highest_filled": -5.3, "lowest_empty": -2.84}}, "dipole_e_Å": -0.13}, {"state": "the first leaving gas", "is": "a molecule of H₂", "lengths_Å": {"H73–H89": 0.74}, "stiff_vibrations_per_cm": [4376], "bonded_neighbours_Å": {"H73": "H89 0.74", "H89": "H73 0.74"}, "hirshfeld_charges_e": {"H73": 0.0, "H89": 0.0}, "homo_lumo_gap_eV": {"r²SCAN+rVV10": 10.86, "HSE06-D3(BJ)": 11.46}}, {"state": "the second leaving gas", "is": "a molecule of NH₃", "lengths_Å": {"N88–H86": 1.01}, "stiff_vibrations_per_cm": [1662, 1666, 3449, 3570, 3573], "bonded_neighbours_Å": {"H86": "N88 1.01", "N88": "H91 1.01, H90 1.01, H86 1.01"}, "hirshfeld_charges_e": {"H86": 0.1, "N88": -0.3}, "homo_lumo_gap_eV": {"r²SCAN+rVV10": 6.2, "HSE06-D3(BJ)": 6.75}}]}, "structures": {"about": "Positions in Å of the reacting groups and the atoms that hold them, with the vacuum along +z. The minima and saddles are r²SCAN+rVV10's. The slab is periodic in its plane, so two bonded atoms may be printed a cell apart.", "the path's start": "Ge45 6.01 0.03 13.24; Ge49 6.01 1.42 15.25; Ge55 4.00 2.80 15.23; Ge57 8.00 2.82 15.24; H73 6.02 0.44 16.43; O85 6.19 2.60 18.23; H86 5.42 2.03 18.43; H87 5.88 3.50 18.36; N88 4.10 0.72 18.72; H89 3.94 0.20 17.86; H90 4.48 0.05 19.39; H91 3.19 1.00 19.07", "the saddle": "Ge45 6.01 0.00 13.28; Ge49 5.89 1.30 15.38; Ge55 4.00 2.87 15.23; Ge57 7.92 2.82 15.18; H73 4.62 0.13 15.86; O85 6.58 0.69 17.04; H86 5.28 0.27 18.28; H87 7.49 1.00 17.14; N88 4.28 0.04 18.12; H89 4.33 0.04 16.91; H90 4.03 -0.87 18.49; H91 3.66 0.75 18.48", "the path's end": "Ge45 5.99 0.00 13.22; Ge49 6.00 1.43 15.20; Ge55 3.98 2.79 15.29; Ge57 8.01 2.82 15.21; H73 2.10 -3.00 18.85; O85 6.01 0.34 16.65; H86 4.56 0.83 18.03; H87 6.72 -0.32 16.59; N88 3.83 1.44 18.38; H89 1.88 -2.46 18.40; H90 3.15 0.86 18.85; H91 4.25 2.03 19.09"}, "run_times": ["search for the step's paths with the learned potential PET-MAD and D3(BJ) (91 atoms): 3,103 s on 16 vCPUs (AMD EPYC).", "starts for a second search with the learned potential PET-MAD and D3(BJ) (91 atoms): 301 s on 8 vCPUs (AMD EPYC).", "searches for saddles and their ends with a learned potential, and not DFT (91 atoms): 68 s on one shared H100.", "single points on a second search's paths with the learned potential PET-MAD and D3(BJ) (91 atoms): 47 s on 4 vCPUs (AMD EPYC).", "search for the lowest product with the learned potential PET-MAD and D3(BJ), 2 runs (87 to 91 atoms): 188 to 194 s each on 16 vCPUs (AMD EPYC).", "first guesses at the step's saddles with the learned potential PET-MAD and D3(BJ) (87 atoms): 349 s on 16 vCPUs (AMD EPYC).", "relaxations with a learned potential, and not DFT (85 atoms): 6 s on one shared H100.", "checks of the proposed structures with the learned potential PET-MAD and D3(BJ) (87 atoms): 26 s on 8 vCPUs (AMD EPYC).", "single points of a molecule or a capped cluster in HSE06-D3(BJ), ωB97M-V, r²SCAN+rVV10, in a triple-zeta basis, in PySCF, 9 runs (2 to 21 atoms): 5 to 211 s each on 8 vCPUs (AMD EPYC, Intel Xeon).", "CCSD(T) of a molecule or a capped cluster in a triple-zeta basis, with MP2 in a quadruple-zeta one, in PySCF, 5 runs (14 to 21 atoms): 302 to 2,086 s each on 16 vCPUs (AMD EPYC, Intel Xeon).", "CCSD(T) of a molecule or a capped cluster in a triple-zeta basis, with MP2 in a quadruple-zeta one, in PySCF, 4 runs (2 to 4 atoms): 6 to 10 s each on 8 vCPUs (AMD EPYC, Intel Xeon)."]}